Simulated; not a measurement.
{"formula": "HfPdZnIn", "space_group": "F-43m", "property": "orbital make-up of the electronic states", "method": {"name": "r²SCAN, with Löwdin's projections of the states", "program": "our DFT code", "known_error": "In our tests on 61 crystals, our DFT code and VASP agreed within 0.05 eV on a centre and 1 point on a share nine times in ten, but another choice of orbitals often changes a share by 10 to 60% of itself, and typically moves a centre by 0.1 eV, or by 0.3 for an early metal's d and 0.7 for a metal's p."}, "notes": ["Our DFT code projects the states on free atoms' orbitals, made orthogonal by Löwdin's method, and our own script averages over energy, so counts and shares are approximate.", "A shell's centre is the mean energy of the middle 80% of its filled states, over all its element's atoms, and its marks are the means around their 10% and 90% points. Its count includes its share of the bonds, so a formally empty shell has one too.", "In our tests against measurement (in arXiv:1505.05245 and arXiv:2007.11150), r²SCAN put the d states of Zn and Cd 1.6 to 3.2 eV too high.", "Energies are from the Fermi level, and states are counted down to −12 eV, or −17 for Hf 5d, Zn 3d, In 5s and In 5p. A shell may have gaps between its marks, so its centre is a mean and needn't be a level. Weight in a distant band can pull a mark far out, and the centre too.", "Densities of states are of both spins, and are converged to about 5%, except beside narrow peaks and in dips. Those at the Fermi level are averaged over about 0.1 eV, so beside a steep edge they take in its tail.", "The rest of the states lies in shells that aren't named, such as most elements' outer s, or in no orbital, as between the atoms. Most metals' empty p shells aren't projected on, so their neighbours' counts and shares take in part of that weight.", "These states are calculated without spin–orbit coupling, which would split Hf 5d and In 5p."], "structure": {"cell": {"a": 6.541}, "sites": [["Hf", "4a", 0, 0, 0], ["Pd", "4c", 0.25, 0.25, 0.25], ["Zn", "4d", 0.75, 0.75, 0.75], ["In", "4b", 0.5, 0.5, 0.5]], "relaxed_in": "r²SCAN", "starting_structure": "a calculated one from the Alexandria database"}, "values": {"filled_shells": {"Hf 5d": {"electrons_per_atom": 3.3, "centre_eV": -2.87, "lower_mark_eV": -6.7, "upper_mark_eV": -0.7}, "Pd 4d": {"electrons_per_atom": 9.2, "centre_eV": -4.02, "lower_mark_eV": -5.2, "upper_mark_eV": -2.6}, "Zn 3d": {"electrons_per_atom": 9.9, "centre_eV": -8.19, "lower_mark_eV": -8.4, "upper_mark_eV": -8.0}, "In 5s": {"electrons_per_atom": 1.1, "centre_eV": -7.16, "lower_mark_eV": -9.3, "upper_mark_eV": -2.8}, "In 5p": {"electrons_per_atom": 2.8, "centre_eV": -3.76, "lower_mark_eV": -7.3, "upper_mark_eV": -1.2}}, "states_at_the_fermi_level_per_eV_per_atom": 0.33, "mean_states_per_eV_per_atom_in_ranges_from_the_fermi_level": {"−1.5 to 0 eV": 0.34, "−0.3 to 0 eV": 0.28, "0 to 0.3 eV": 0.49, "0 to 1.5 eV": 0.73}, "shares_at_the_fermi_level_percent": {"Hf 5d": 47, "In 5p": 15, "Pd 4d": 12, "In 5s": 2, "Zn 3d": 1, "the rest": 23}, "states_at_the_fermi_level_per_eV_per_atom_of_its_element": {"Hf 5d": 0.62, "Pd 4d": 0.15, "Zn 3d": 0.009, "In 5s": 0.027, "In 5p": 0.19}}, "ground_state": {"method": "r²SCAN", "program": "our DFT code", "energy_above_hull_meV_per_atom": 65, "magnetic_order": "none"}, "notes_on_the_results": {"notes": ["Within 1.5 eV of the Fermi level the density of states, per eV and atom and averaged over about 0.1 eV, is highest (2.44) at +1.35 eV. It stays above half of that from +1.23 to +1.48 eV. Within 1.5 eV of the Fermi level it is lowest (0.18) at −0.60 eV."]}, "run_times": {"this_property": ["Our DFT code, r²SCAN single point with density of states (4 atoms, 10×10×10 k-mesh, 17×17×17 k-mesh for the density of states): 23 s on 4 vCPUs (AMD EPYC)."]}}